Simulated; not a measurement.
{"formula": "MnVF4", "space_group": "Cmmm", "property": "magnetic ordering temperature, exchange couplings and magnons", "method": {"name": "r²SCAN+U (U = 1.7 eV on Mn and 1 eV on V) fit to collinear orders' energies, with a classical Monte Carlo", "program": "The DFT code and UppASD 6.0.2", "known_error": "On oxides and fluorides with a U it was mostly too low, and came within a quarter of the measured ordering temperature for 7 of 9 in our first test but only 1 of 11 in a second, where it gave 0.1 to 2 times the measured one, and it was far too high for a ferromagnetic iodide."}, "notes": ["The couplings are from the energies of collinear orders, with the relaxed crystal held. 15 runs were made, in cells of up to 24 atoms. The k-meshes have 36 to 128 points.", "In a ferrimagnet the Curie–Weiss temperature describes only the susceptibility far above the transition, and says little about the transition itself.", "The Curie–Weiss temperature is much rougher than an ordering temperature, and can have the wrong sign where couplings compete.", "A coupling's neighbours are the number of such pairs that an atom of its first site has, on average.", "The model lacks the coupling between spins two steps apart along a row of neighbours that repeats every 3.29 Å. Where other fits of ours had such a coupling, it made 23 of 149 otherwise stable orders unstable, so a spiral isn't ruled out for the crystal.", "With a U the couplings and magnons may still be too strong. Classical spins order too low, which can hide that in the temperature.", "The remaining notes are on the crystal's structure and ground state.", "In our tests on five chlorides and bromides, the gap in r²SCAN with a U was up to 1.5 eV too narrow. We have tested no fluoride, whose gap may be several eV too narrow.", "r²SCAN+U can choose the wrong magnetic order, or give one to a crystal that really has none."], "values": {"curie_temperature_K": 28, "mean_field_temperature_K": 37, "curie_weiss_temperature_K": -25, "model_keeps_the_order": true, "magnon_bandwidth_meV": 6.0, "spin_wave_stiffness_meV_Å2": 43, "exchange_stiffness_pJ_per_m": 0.44, "mean_spins_with_what_they_induce_μB": {"Mn": 5.0, "V": 3.0}, "chief_couplings": [{"pair": "Mn–Mn", "distance_Å": 3.29, "neighbours": 2, "spins": "parallel", "J_meV": 1.06}, {"pair": "V–V", "distance_Å": 3.29, "neighbours": 2, "spins": "parallel", "J_meV": -0.58}, {"pair": "V–V", "distance_Å": 4.85, "neighbours": 4, "spins": "parallel", "J_meV": 0.03}, {"pair": "Mn–V", "distance_Å": 3.8, "neighbours": 8, "spins": "opposed", "J_meV": -1.11}]}, "structure": {"cell": {"a": 6.849, "b": 6.861, "c": 3.286}, "sites": [["Mn", "2a", 0, 0, 0], ["V", "2c", 0.5, 0, 0.5], ["F", "4g", 0.3085, 0, 0], ["F", "4j", 0, 0.1967, 0.5]], "relaxed_in": "r²SCAN+U (U = 1.7 eV on Mn and 1 eV on V)", "starting_structure": "a calculated one from the Alexandria database"}, "ground_state": {"method": "r²SCAN+U", "program": "dft", "energy_above_hull_meV_per_atom": 3, "magnetic_order": "ferrimagnetic"}, "notes_on_the_results": {"notes": ["They are fitted to E = −Σ J e·e over pairs of unit vectors, so a positive J favours parallel spins. There are 7 couplings, out to 5.9 Å, which take in those of longer bonds. Of the couplings, 2 are too small to tell from none, and taken as none. The fit misses the energies by 0.02 meV per spin, where those energies span 8.9 meV per spin.", "All of one atom's couplings add up to: Mn +11.0, V +7.81 meV. In such a sum each counts as positive where it favours this order. In the model, parallel spins lie 8.8 meV per spin above this order, with the structure held.", "In the model this order is stable against every small turn, so no spiral, canting or other order lies lower.", "The magnons are from linear spin-wave theory without anisotropy. Their stiffness is the geometric mean of three principal values that run from 29 to 56 meV Å².", "With the same couplings, quantum spins that all had one S would have mean-field and Curie–Weiss temperatures (S + 1)/S times as large as these classical ones. But the model's moments differ in size, and if the real spins do too, no such factor holds."]}, "run_times": {"this_property": ["r²SCAN+U single point, 15 runs (spin-polarised): from 6 s (6 atoms, 128 k-points) to 22 s (24 atoms, 36 k-points) on 4 vCPUs (AMD EPYC), summing to 3.5 min.", "UppASD, classical Heisenberg Monte Carlo temperature scan with the model's ground state and spin waves (2 spins and 12 couplings per cell, supercells of some thousands of spins): 18 s on 16 vCPUs (Intel Xeon).", "Together these used 19 vCPU-minutes."]}}